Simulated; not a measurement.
{"formula": "Ni8Rh", "space_group": "I4/mmm", "property": "magnetic ground state among collinear orders", "method": {"name": "r²SCAN", "program": "dft", "known_error": "On metals of V to Ni other than oxides and halides in our tests, it told rightly whether a magnet has a net moment or is an antiferromagnet in 82 of 96, made strong magnets' net moments 14% too large on average, and gave moments to 13 of 22 that have no magnetic order. Its competing phases and elements may have used any of our builds. Put on one zero, their energies agreed within 0.13 meV per atom in nine of ten, but about one magnetic run in fifty ended in another state."}, "notes": ["The moments are spins alone, and a site's is that within a sphere whose radius is about 0.4 of its atom's shortest bond.", "A label such as Ni1 counts that element's sites, in the structure's order.", "Moments that are too large can reverse the polarisation's sign, as they do in iron.", "In our tests r²SCAN made most magnetic metals' net moments too large, a few by over half. A weak moment can be several times too large, and even a large one may not be real."], "caution": "Some of these results are doubtful; see the notes after them.", "structure": {"cell": {"a": 7.483, "c": 3.526}, "sites": [["Ni", "8h", 0.3306, 0.3306, 0], ["Ni", "8i", 0.3358, 0, 0], ["Rh", "2a", 0, 0, 0]], "relaxed_in": "r²SCAN", "starting_structure": "a calculated one from the Alexandria database"}, "values": {"magnetic_order": "ferromagnetic", "kind_of_order_is_decided_in_this_method": true, "net_moment_μB_per_formula_unit": 7.21, "magnetisation_T": 0.85, "site_moments_μB": {"Ni1": 0.86, "Ni2": 0.87, "Rh": 0.86}, "spin_polarisation_at_fermi_level_percent": -72, "list_of_orders": [{"order": "parallel spins", "energy_meV_per_magnetic_atom": 0}, {"order": "spins opposed in all of the Ni1–Ni1 pairs at 2.45 Å (0.4 to 0.8 μB on Ni)", "energy_meV_per_magnetic_atom": 88}, {"order": "spins opposed in half of the Ni1–Ni1 pairs at 2.45 Å (0.6 μB on Ni and 0.2 μB on Rh)", "energy_meV_per_magnetic_atom": 92}, {"order": "no moments", "energy_meV_per_magnetic_atom": 115}]}, "ground_state": {"method": "r²SCAN", "program": "dft", "energy_above_hull_meV_per_atom": 6}, "notes_on_the_results": {"notes": ["By their coarse meshes of k-points, the list's energies can be several meV off.", "The polarisation is averaged over about 0.1 eV, and is negative since it favours the minority spin.", "This is the lowest state found from 11 collinear starts. The list's distances and energies, per Ni or Rh atom, are from rougher runs with fewer k-points, on the structure relaxed from parallel spins. With the two compared states relaxed and with the full k-points, the best other state lies 88 meV per Ni or Rh atom higher.", "The ground state leaves out spin–orbit coupling, which is strong on Rh, and can change or remove the moments, and with them the order and any gap."]}}